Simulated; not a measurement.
{"formula": "CsK2As", "space_group": "Fm-3m", "property": "relaxed structure and formation energy", "method": {"name": "r²SCAN+rVV10", "program": "dft"}, "notes": ["A learned potential took the relaxation's first steps, and DFT finished it. No distortion of lower symmetry was looked for, except any that an order of spins or orbitals brings, so the crystal may be unstable against one.", "The hull is built from a list of measured and predicted phases of these elements, in the same method. Most of those were relaxed by a learned potential and then loosely by DFT, which in a few left the potential's cell as it was.", "The formation energy is relative to bcc Cs, bcc K and grey As.", "The relaxed crystal is itself among the listed phases, one from the Materials Project.", "The gap in r²SCAN+rVV10 is typically 20 to 30% too narrow, by our tests."], "structure": {"cell": {"a": 8.183}, "sites": [["Cs", "4a", 0, 0, 0], ["K", "8c", 0.25, 0.25, 0.25], ["As", "4b", 0.5, 0.5, 0.5]], "relaxed_in": "r²SCAN+rVV10", "before_relaxation": {"source": "a calculated one from the Alexandria database", "space_group": "Fm-3m", "cell": {"a": 8.399}, "sites": [["Cs", "4a", 0, 0, 0], ["K", "8c", 0.25, 0.25, 0.25], ["As", "4b", 0.5, 0.5, 0.5]]}}, "values": {"formation_energy_eV_per_atom": -0.481, "energy_above_hull_meV_per_atom": 0, "cohesive_energy_eV_per_atom": 1.9, "band_gap_eV": 1.61, "gap_is_direct": false, "least_direct_gap_eV": 1.62, "density_g_per_cm3": 3.47, "volume_Å3_per_atom": 34.25, "magnetic_order": "none", "dimensions_of_bonding": 3, "is_polar": false, "nearest_neighbours_Å": {"Cs–K": 3.54, "K–As": 3.54}, "neighbours": {"Cs": "8 K at 3.54 Å and 6 As at 4.09 Å", "K": "4 As at 3.54 Å and 4 Cs at 3.54 Å [KAs₄ tetrahedron]", "As": "8 K at 3.54 Å and 6 Cs at 4.09 Å"}, "lowest_mixture_of_other_formulas": [{"formula": "K3As", "space_group": "P6_3/mmc", "share_of_atoms": 0.5, "formation_energy_eV_per_atom": -0.468, "structure_is_from": "the Materials Project"}, {"formula": "Cs2KAs", "space_group": "P6_3/mmc", "share_of_atoms": 0.5, "formation_energy_eV_per_atom": -0.478, "structure_is_from": "OQMD"}], "energy_above_that_mixture_meV_per_atom": -8}, "notes_on_the_results": {"notes": ["Learned potentials relaxed some other structures of this formula and put them higher, and DFT didn't calculate them, so one may still be lower. The nearest are in space groups Pmmn and P6_3/mmc, and are estimated to lie about 50 and 70 meV per atom higher.", "No moments survive from a start with parallel spins.", "The band gap is indirect, from X to Γ. The least direct gap lies at Γ."], "on_the_method": {"known_error": "On compounds with a large volume per atom in our tests, it missed measured formation enthalpies by 0.06 eV per atom and volumes by 1.7% on average. Its competing phases and elements may have used any of our builds. Put on one zero, their energies agreed within 0.13 meV per atom in nine of ten, but about one magnetic run in fifty ended in another state."}}, "run_times": {"relaxation_and_ground_state": ["The learned potential PET-MAD, first guess at the structure, which DFT may not use (4 atoms): 14 s on 4 vCPUs (AMD EPYC).", "r²SCAN+rVV10 single point, 2 runs (4 atoms): 5 s (7×7×7 k-mesh) and 7 s (4×4×4 k-mesh, spin-polarised) on 4 vCPUs.", "r²SCAN+rVV10 relaxation (4 atoms, 4×4×4 k-mesh, 5 steps): 7 s on 4 vCPUs (Intel Xeon).", "r²SCAN+rVV10 single point with band energies, 6 runs (4 atoms, 4×4×4 k-mesh): from 4 s to 6 s (both of those: bands at 12 k-points) on 4 vCPUs, summing to 29 s.", "Together these used 4.1 vCPU-minutes."]}}